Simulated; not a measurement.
{"formula": "CaZn2Sb2", "space_group": "P-3m1", "property": "point defect", "of": {"defect": "Al on Zn's site"}, "method": {"name": "r²SCAN+rVV10 supercell at one k-point, searched from several starting structures in PBEsol, corrected for its size, and set against HSE06's band edges", "program": "VASP 6.6.1, with our DFT code for the band edges and the permittivity, and pydefect 0.10.1 for the correction"}, "notes": ["Charges from +1 to −1 were calculated, in a supercell of 50 atoms whose images lie 10.7 Å apart. There, at one mean-value k-point, away from Γ, VASP relaxed eight defect structures with PBEsol, and then, with r²SCAN+rVV10, the best at each charge that the defect held. A relaxation stops, often at its first step in the second functional, once it is predicted to gain under 4 meV more in the first or 8 meV in the second, and that gain is counted. One that runs out of steps may have up to 50 meV left. The size correction (after Kumagai and Oba) uses a static permittivity of 19 to 22 by axis, from our DFT code's perturbation theory with r²SCAN. That functional gives this crystal a direct gap of only 0.16 eV, so the permittivity is a rough one, from a coarse k-mesh that avoids the points of high symmetry.", "Only the nearest neighbours are listed, so longer bonds may be left out.", "The remaining notes are on the crystal's structure and ground state.", "With spin–orbit coupling a gap in r²SCAN+rVV10 is usually too narrow, so it needn't be nearer the real one than the gap without."], "caution": "Some of these results are doubtful; see the notes after them.", "values": {"host_band_gap_eV": 0.5, "stable_charges": [1, 0], "further_charges_may_be_stable": true, "transition_levels": [{"charges": "+1/0", "above_valence_band_eV": 0.5, "below_conduction_band_eV": 0.01, "kind": "shallow donor"}], "formation_energy_with_fermi_level_at_valence_band_top_eV": {"+1": 0.35, "0": 0.85}, "formation_energy_with_fermi_level_in_mid_gap_eV": 0.61, "growth_for_these_energies": {"favours_the_defect": "most", "chemical_potentials_from_elements_at_0_K_eV": {"Al": -0.17, "Zn": -0.04}, "in_equilibrium_with": ["solid Ca₄Zn₅₁ from the Materials Project", "solid AlSb from the Materials Project", "solid Ca₁₁Zn₆Sb₁₂ (structure by analogy)"]}}, "structure": {"cell": {"a": 4.42, "c": 7.413}, "sites": [["Ca", "1a", 0, 0, 0], ["Zn", "2d", "1/3", "2/3", 0.3684], ["Sb", "2d", "1/3", "2/3", 0.7422]], "relaxed_in": "r²SCAN+rVV10", "starting_structure": "a measured one from the Crystallography Open Database"}, "ground_state": {"method": "r²SCAN+rVV10", "program": "our DFT code", "energy_above_hull_meV_per_atom": 0, "magnetic_order": "none"}, "notes_on_the_results": {"notes": ["Aligned by the mean electrostatic potential, HSE06's valence-band top lies 0.13 eV below r²SCAN+rVV10's, and its conduction-band bottom 0.24 eV above r²SCAN+rVV10's, whose gap is 0.14 eV with the supercell's settings. Spin–orbit coupling is left out, and may narrow that gap by up to a few tenths of an eV. Unless it is said below, a deep level stays put while those edges move, so its depth changes by that edge's shift.", "The level (+1/0) is shallow: no deeper state of its electron was found by a search that began in PBEsol, and a hydrogen-like model with a calculated band mass of 0.17 free-electron masses binds it by under 0.01 eV.", "At a charge of +1, it has 4 Sb at 2.68 to 2.71 Å and 3 Zn at 3.23 to 3.27 Å, where Zn had 4 Sb at 2.68 to 2.77 Å and 3 Zn at 3.21 Å.", "At a charge of −1 the extra electrons spread widely from each of the search's usual starting structures that settled in PBEsol, whose conduction band lies too low. So three distorted starting structures were relaxed again at a k-point where that band lies 0.48 eV higher. None gave a settled structure with those electrons localised in the gap. A DX centre isn't ruled out.", "The remaining notes are on the crystal's structure and ground state.", "In r²SCAN+rVV10, a gap as narrow as this crystal's is often half the real one, or less."], "on_the_method": {"known_error": "Twenty donors' levels were 0.15 eV from measured ones on average, but the seven deeper than 0.1 eV were 0.4 off and the worst 1.4; formation energies were 0.5 eV off for Schottky and Frenkel pairs, nearly all in halides, and a like calculation of neutral oxygen vacancies was 0.8 eV off."}}, "run_times": {"this_property": ["Our DFT code, r²SCAN single point, 2 runs (5 atoms): 6 s (75 k-points) and 7 s (375 k-points) on 4 vCPUs (AMD EPYC).", "Our DFT code, r²SCAN single point with band energies, 3 runs (5 atoms, 240 k-points): from 7 s (bands at 3 k-points) to 18 s (bands at 139 k-points) on 4 vCPUs, summing to 33 s.", "Our DFT code, HSE06 single point (5 atoms, 144 k-points): 20 s on 16 vCPUs (AMD EPYC).", "Our DFT code, HSE06 single point with band energies (5 atoms, 144 k-points, bands at 4 k-points): 43 s on 16 vCPUs (AMD EPYC).", "Our DFT code, r²SCAN single point with band energies (5 atoms, 196 k-points, bands at 4 k-points): 7 s on 4 vCPUs (AMD EPYC).", "Our DFT code, r²SCAN DFPT permittivity and Born charges with their ground state (5 atoms, 75 k-points): 2.3 min on 4 vCPUs (AMD EPYC).", "Our DFT code, r²SCAN DFPT Γ-point phonons with their ground state (5 atoms, 75 k-points): 4.5 min on 4 vCPUs (AMD EPYC).", "pydefect, finite-size charge corrections, 7 runs: 2 to 3 s each on 4 vCPUs (AMD EPYC), summing to 15 s.", "Its runs, timed or not, include those on the perfect crystal, and any on an element, but not those behind its hull of competing phases."]}}